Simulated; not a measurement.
{"step": "Ru(CH2CHCHCH2)(PhEt)* → Ru(CH2CHCHCH)(PhEt)* + H*", "covered_by": "NH*, 6 in the cell, or 3.8 a nm²", "abbreviations": {"PhEt": "ethylbenzene, C8H10"}, "face": "Ru(0001)", "about": "Part of a network of reactions for the thermal atomic layer deposition of Ru on itself. The slab was cut from the crystal at rev-vdW-DF2's lattice (a = 2.711, c = 4.276 Å), and is 6.4 Å thick, with its lowest 50% of atoms held. In rev-vdW-DF2's tests of this slab with Cl, CO and an adatom, a finer k-mesh than the energies' moved an energy of adsorption by up to 0.01 eV (0.5%), a wider cell (where the site was the same) by 0.01 eV (0.6%), and more held layers by 0.07 eV (3.3%), where the percentages are of those energies' mean size.", "method": "Plane-wave PAW DFT in our DFT code. rev-vdW-DF2 made the structures and vibrations, from starts that learned potentials proposed, and r²SCAN+rVV10, optB88-vdW and RPBE are single points on those structures. optB88-vdW is close kin to rev-vdW-DF2, so their agreement shows little. RPBE has no dispersion, so it binds large fragments too weakly, to the slab and to each other. A star marks what is adsorbed. Energies are electronic, with no zero-point energy unless they say so. PET-MAD ran with D3 dispersion. The slab is Ru100, with its lowest 50 atoms held, in a cell of 1.59 nm² by 25 Å, with a dipole correction. Its k-mesh is 2×2 shifted for structures and 3×3 shifted for energies, which are extrapolated from a Gaussian smearing of 0.2 eV. Each energy had a search for lower electronic states. rev-vdW-DF2's also tested for a magnet, and the other methods have spin only where it found one. In a bond or a structure the slab's atoms are marked (s) and the layer's (l), and z is from the slab's highest atom under the layer alone. Atoms count as bonded within 1.22 times the sum of their covalent radii plus 0.1 Å, and hollows of different stacking aren't told apart. Wavenumbers are with the slab held still, so by the reduced mass the stretch of a bond to one of its atoms is too low, by up to about half where that atom is much the lighter. The layer is held still too, so the stretch of a heavy atom's bond to one of its light atoms can be several times too low. The layer's copies are spectators, and whatever the equation names is added to them. Every structure has that same count, which stay whole on the slab but are arranged anew, and its energy is taken against the layer alone, as its own search arranged it, which needn't be the lowest way. What is added can squeeze the spectators into the rest of a small cell, which can cost more than on a wide face at this coverage. Only a metal atom that is added, bare or in a complex, may bond to spectators, and not if one of its ligands is their like. Any other bond to one counts as another species, and so as another step. Whether such a layer would form, or last at a process's temperature, isn't tested here. Each reactant and product is at its lowest found, in a cell of its own with the whole layer. But Ru(CH2CHCHCH2)(PhEt)* was sought by landing the free molecule, so a lower form may lie behind a barrier. A path may pass through such a form, and the values still count from the given one.", "the_layer_alone_in_rev-vdW-DF2": {"copies_by_their_bonds": {"N to 3 Ru": 6}}, "search": "The learned potential PET-MAD began 18 scans and 40 guesses with the bonds half made, tried tops in 80 further arrangements of the spectators, and refined the lowest. A further search put DFT's top on the clean face among the spectators. Another search began from a low pose of Ru(CH2CHCHCH2)(PhEt)* that DFT had relaxed, and DFT also tried pulling that apart. DFT tried only the lowest few paths, and a lower one may exist. Moves between sites, of the spectators too, are taken to be faster than the step.", "known_errors": ["Against 15 barriers of small molecules on Ru, Rh, Ir and NiAl, derived from measurements (three are those of functionals that match molecular beams, one of them RPBE), the mean absolute error was 0.41 eV (46% of the mean size) in rev-vdW-DF2, 0.50 (55%) in r²SCAN+rVV10, 0.35 (39%) in optB88-vdW and 0.16 (18%) in RPBE. On average rev-vdW-DF2 put the 7 from the gas 0.56 eV (77%) too low, the 5 splittings on the surface 0.29 eV (31%) too low and the 3 recombinations 0.28 eV (22%) too high. In rev-vdW-DF2, 29 differences between them of over 0.2 eV (0.87 on average) were 58% off, and 86% had the right sign. So rev-vdW-DF2 missed our pass mark (0.2 eV and 25%, with differences under 50% off and 85% right in sign). RPBE met it. Trends between faces are barely tested. No measured case had a halogen, a precursor or a large ligand, or was on Mo or a silicide.", "In all 26 whole reactions that were checked against tabulated enthalpies (of metal halides, carbonyls and RuO₄), all four methods put the way from the gaseous precursor to the film too far uphill, by a mean 1.6 to 1.9 eV a molecule (47% to 57% of the mean size). Their spread doesn't show this error, and how it's shared among the steps is unknown.", "That check is of clean faces. Among spectators only two values were checked, water's binding among O on Ru and CO's barrier to burning among O on Rh (with 0.44 of a layer, against the measured 0.5), and the mean absolute error was 0.18 eV (20% of the mean size) in rev-vdW-DF2, 0.33 (37%) in r²SCAN+rVV10, 0.18 (21%) in optB88-vdW and 0.27 (30%) in RPBE. These are too few for a pass.", "A lower arrangement may exist. A fragment that is no step's reactant has seldom had such a start.", "Of 161 random states and tops on covered faces, a search twice as long from another seed found one lower by over 0.1 eV for 29 (18%), by 1.12 eV at most, and only a higher one for 25. It found one for 1 of the 2 that had none.", "In 14 random cases with no spin in the narrower cells, VASP's r²SCAN+rVV10 gave the saddles' heights over their two ends within 0.008 eV of this program's on average (1.0% of their mean size), and 0.04 eV at worst."], "outcome": "The top is a saddle that was converged on DFT's forces, with a negative curvature along its mode. DFT relaxations from its two sides gave the structures before and after it. Those could stop at 0.05 eV/Å, so either may be a shelf and no true minimum.", "top_above_the_reactants_eV": {"covered": {"rev-vdW-DF2": 0.56, "r²SCAN+rVV10": 0.59, "optB88-vdW": 0.7, "RPBE": 0.69, "range": "0.14 eV, 22% of their mean size (0.14 eV without RPBE)"}, "clean": {"rev-vdW-DF2": 0.45, "r²SCAN+rVV10": 0.45, "optB88-vdW": 0.56, "RPBE": 0.59}}, "top_above_the_free_molecule_eV": {"covered": {"rev-vdW-DF2": -1.82, "r²SCAN+rVV10": -2.19, "optB88-vdW": -1.61, "RPBE": 1.18, "range": "3.37 eV, 198% of their mean size (0.58 eV without RPBE)", "signs": "differ, but only by RPBE's"}, "clean": {"rev-vdW-DF2": -3.07, "r²SCAN+rVV10": -3.56, "optB88-vdW": -2.86, "RPBE": -0.15}}, "rise_of_the_top_from_the_clean_face_eV": {"rev-vdW-DF2": 1.25, "r²SCAN+rVV10": 1.37, "optB88-vdW": 1.25, "RPBE": 1.33, "range": "0.12 eV, 9% of their mean size (0.12 eV without RPBE)", "signs": "agree"}, "entrance": "PET-MAD pressed the molecule through the layer onto the slab and lifted it off in several ways, and DFT relaxed only the highest point of the lowest one or two, with the height of its centre held and springs that keep its bonds from stretching far, which can raise it. A point whose layer then moved by over 0.8 Å is passed over, so the easiest way in may be lower. It lay 3.2 Å from the slab, and at -0.51 eV against the free molecule in rev-vdW-DF2. So no clear barrier over the gas was seen, but the potential may hide one further in.", "rates": {"about": "By transition-state theory, at kT/h over the highest in free energy of the top and the two sides, with no tunnelling, diffusion or count of equivalent paths. Where two fragments meet, a constant is per site, and is to be multiplied by both coverages. The adsorbate's atoms vibrate harmonically on a rigid slab, with imaginary modes and those under 50 cm⁻¹ raised to that, which understates the entropy of what is loosely bound. They leave out the layer's own vibrations and the entropy of its arrangements. The products apart have no energy here, so no rise to them is counted.", "°C": [200, 300, 400], "forward": {"rev-vdW-DF2_zero_point_change_to_the_top_eV": -0.15, "rev-vdW-DF2_prefactor_over_the_top_at_300_°C_per_s": "1.8e+12", "log10_rate_constant_per_s": {"rev-vdW-DF2": [7.8, 8.6, 9.2], "r²SCAN+rVV10": [7.5, 8.3, 9.0], "optB88-vdW": [6.3, 7.4, 8.1], "RPBE": [6.5, 7.5, 8.3], "range": [1.5, 1.2, 1.1], "range_without_RPBE": [1.5, 1.2, 1.1]}}, "from_the_gas": {"about": "Of an ideal gas that is trapped at every collision, and then either leaves or takes this step, on 15 sites a nm². It assumes a free way to where the path begins, which may be a ready hole in the layer, so the real chance may be orders of magnitude lower.", "collisions_per_site_and_s_at_10_Pa": [5000.0, 4500.0, 4200.0], "log10_chance_per_collision_if_the_way_in_is_free": {"rev-vdW-DF2": [0.0, 0.0, 0.0], "r²SCAN+rVV10": [0.0, 0.0, 0.0], "optB88-vdW": [0.0, 0.0, 0.0], "RPBE": [-16.2, -14.3, -12.9], "range": [16.2, 14.3, 12.9], "range_without_RPBE": [0.0, 0.0, 0.0]}}}, "in_rev-vdW-DF2": {"apart": {"Ru(CH2CHCHCH2)(PhEt)*": "Ru to 3 Ru; C to 1 Ru (×6)"}, "along_the_path": {"before": {"eV_against_the_top_on_the_structures_mesh": -0.39, "parting_C9–H11_Å": 1.11, "bonded": "Ru to 3 Ru; C to 1 Ru (×6)"}, "top": {"eV_against_the_top_on_the_structures_mesh": 0.0, "parting_C9–H11_Å": 1.56, "bonded": "Ru to 3 Ru; C to 1 Ru (×7); H to 1 Ru"}, "after": {"eV_against_the_top_on_the_structures_mesh": -0.7, "parting_C9–H11_Å": 2.9, "bonded": "Ru to 3 Ru; C to 2 Ru; H to 3 Ru; C to 1 Ru (×6)"}}, "at_the_top": {"bonds_to_the_slab_Å": {"Ru1–Ru(s)": [2.49, 2.56, 2.88], "C9–Ru(s)": [2.14], "H11–Ru(s)": [1.65], "C19–Ru(s)": [2.27], "C20–Ru(s)": [2.24], "C22–Ru(s)": [2.19], "C24–Ru(s)": [2.22], "C26–Ru(s)": [2.33], "C28–Ru(s)": [2.26]}, "own_bonds_Å": {"Ru1–C2": 2.18, "Ru1–C5": 2.15, "C2–C5": 1.43, "Ru1–C7": 2.13, "C5–C7": 1.43, "Ru1–C9": 2.27, "C7–C9": 1.45, "C12–C16": 1.53, "C16–C19": 1.51, "C19–C20": 1.43, "Ru1–C22": 2.42, "C20–C22": 1.48, "Ru1–H23": 1.88, "C22–H23": 1.17, "C22–C24": 1.48, "C24–C26": 1.42, "C19–C28": 1.47, "C26–C28": 1.45}, "bader_charge_e": -0.71, "bader_charges_e": {"Ru1": 0.38, "C2": -0.14, "C5": -0.1, "C7": -0.1, "C9": -0.28, "C12": 0.03, "C16": 0.05, "C19": -0.08, "C20": -0.11, "C22": -0.15, "C24": -0.11, "C26": -0.1, "C28": -0.11}, "work_function_eV": {"the_layer_alone": 4.18, "with_it": 3.52}, "wavenumbers_cm-1": "766i 48 62 79 90 99 131 136 149 153 171 203 205 207 295 326 336 364 374 394 404 444 453 470 476 523 543 558 626 666 703 705 739 771 781 827 830 841 851 859 886 897 905 929 943 982 986 1021 1026 1038 1111 1113 1138 1158 1179 1216 1221 1265 1275 1290 1341 1343 1348 1360 1380 1388 1388 1435 1440 1446 1450 1887 2269 2798 2889 2912 2937 2994 3001 3004 3008 3036 3043 3049 3055 3061 3073", "to_the_nearest_spectators_Å": ["H11–N(l) 2.81", "H27–N(l) 2.88", "H21–N(l) 2.92"], "structure_Å": "Ru1 0.00 0.00 1.99; C2 -1.04 0.80 3.73; H3 -2.04 1.11 3.41; H4 -0.53 1.52 4.38; C5 -0.72 -0.58 3.93; H6 0.00 -0.89 4.69; C7 -1.13 -1.53 2.94; H8 -0.76 -2.56 2.97; C9 -2.01 -1.06 1.89; H10 -2.80 -0.37 2.23; H11 -2.70 -2.42 1.55; C12 5.99 0.10 4.25; H13 5.06 -0.24 4.72; H14 6.14 1.16 4.52; H15 6.83 -0.47 4.68; C16 5.94 -0.08 2.73; H17 5.83 -1.15 2.48; H18 6.92 0.23 2.29; C19 4.81 0.70 2.10; C20 3.52 0.10 2.04; H21 3.44 -0.93 2.40; C22 2.26 0.87 2.00; H23 1.58 0.52 2.87; C24 2.44 2.34 2.06; H25 1.61 2.93 2.44; C26 3.74 2.94 2.07; H27 3.81 3.98 2.38; C28 4.96 2.16 2.02; H29 5.84 2.59 2.53; Ru(s) 1.54 0.39 -0.02; Ru(s) 0.15 -1.94 -0.13; Ru(s) -1.19 0.34 -0.17; Ru(s) -2.50 -1.91 -0.01; Ru(s) 4.27 0.30 -0.06; Ru(s) 2.83 2.78 -0.08; Ru(s) 5.56 2.66 -0.10; N(l) -5.27 -3.49 1.17; N(l) 5.57 5.88 1.14; N(l) 2.86 -3.53 1.18"}}, "notes": ["In RPBE the reactant lies above the free molecule at this structure, so barriers and rates from that state mean little there."], "doubts": ["Some of these results are doubtful; see the notes after them."], "notes_on_the_results": {"doubts": ["Ru(CH2CHCHCH2)(PhEt)* is 0.26 eV higher in rev-vdW-DF2 in the lowest pose found with no bond past the usual limit.", "Ru(CH2CHCHCH2)(PhEt)* on the clean face is 0.16 eV higher in rev-vdW-DF2 in the lowest pose found with no bond past the usual limit."]}, "run_times": ["a search for a fragment's layers with the learned potential PET-MAD (162 atoms): 2,599 s on 16 vCPUs (AMD EPYC).", "anneals by molecular dynamics, and relaxations with a learned potential, and not DFT (112 atoms): 93 s on one shared H100.", "relaxations with a learned potential, and not DFT (112 atoms): 1 s on one shared H100.", "rev-vdW-DF2 relaxation of a slab in our DFT code, 4 runs (112 atoms): 84 to 139 s each on 16 vCPUs (AMD EPYC).", "rev-vdW-DF2 single point on a slab in our DFT code, with a search for lower electronic states, 3 runs (112 atoms): 97 to 1,168 s each on 16 vCPUs (AMD EPYC).", "a search for a fragment's poses with the learned potential PET-MAD (129 atoms): 1,349 s on 16 vCPUs (AMD EPYC).", "a search for a step's saddles with the learned potential PET-MAD, 4 runs (129 to 141 atoms): 298 to 1,887 s each on 16 vCPUs (AMD EPYC).", "a search for a fragment's poses among spectators with the learned potential PET-MAD (141 atoms): 1,755 s on 16 vCPUs (Intel Xeon).", "rev-vdW-DF2 search for a saddle and its ends in our DFT code, with the learned potential PET-MAD choosing the steps, 5 runs (141 atoms): 826 to 5,679 s each on 16 vCPUs (AMD EPYC).", "r²SCAN+rVV10 single point on a slab in our DFT code, with a search for lower electronic states, 2 runs (112 to 141 atoms): 365 to 444 s each on 16 vCPUs (AMD EPYC).", "optB88-vdW single point on a slab in our DFT code, with a search for lower electronic states, 2 runs (112 to 141 atoms): 148 to 151 s each on 16 vCPUs (AMD EPYC).", "RPBE single point on a slab in our DFT code, with a search for lower electronic states, 2 runs (112 to 141 atoms): 96 to 122 s each on 16 vCPUs (AMD EPYC).", "a run of our DFT code that needed more memory (141 atoms): 1,143 s on 16 vCPUs (AMD EPYC).", "rev-vdW-DF2 single point on a slab in our DFT code, with a search for lower electronic states (141 atoms): 435 s on 32 vCPUs (AMD EPYC).", "rev-vdW-DF2 force constants of an adsorbate by finite differences in our DFT code, 5 runs (141 atoms): 1,151 to 2,620 s each on 16 vCPUs (AMD EPYC, Intel Xeon)."]}